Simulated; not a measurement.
{"property": "how strain changes a point defect's energies", "host": "C54 TiSi2", "formula": "TiSi2", "defect": "Pd on a site of Ti", "symbol": "Pd_Ti", "method": "Plane-wave PAW DFT, in a supercell of 96 sites with 4×4×4 k-points, Methfessel–Paxton smearing of 0.2 eV and the defect's own symmetry, at 0 K and without vibrations, dispersion or spin–orbit coupling. It started on that site and was rattled and relaxed, and no other site was searched. PBEsol relaxed the atoms to 0.005 eV/Å without strain, and to 0.01 at each strain of the series. r²SCAN and RPBE each moved the atoms again, without strain. Each method has its own lattice and elastic constants, and its cutoff's middle is 390 eV in PBEsol, 450 eV in r²SCAN and 390 eV in RPBE. Each relaxed cell was searched for lower electronic states of that symmetry. A strained one starts from the unstrained structure and magnetic order, so another form may come lower under strain. Dipoles come from the stress less the perfect supercell's, averaged over the defect's own symmetry.", "known_error": "On about 4×4×4 k-points the main method (PBEsol, or RPBE in Fe, Co and Ni) missed 63 measured volumes of solutes and vacancies in elemental metals by just over 25% of their mean size on average, with every clear sign right, which narrowly fails a mark that was set beforehand. It was worst in iron and for both vacancies that were checked, whose contractions came out about twice the measured ones. No compound was checked. The series' departures from straight lines depend on the k-mesh, and are unsure.", "definitions": "Strain and stress are positive in tension. The conventional cell's a lies along x and its b in the plane of x and y, and tensors are listed as xx, yy, zz, yz, xz and xy. The elastic dipole is minus the formation energy's slope in the strain, with the atoms' chemical potentials fixed. The relaxation volume is that energy's slope in the pressure, where 1 Å³ is 6.24 meV/GPa. It's the crystal's change of volume at a fixed number of sites. An atom's listed neighbours are only its nearest, and may leave out bonds that are over about a tenth longer. Under biaxial strain the crystal is a film on the named plane with a free face, and under uniaxial stress a bar along the named direction with free sides, both by linear elasticity.", "notes": ["In this host the slopes under biaxial strain or uniaxial stress may depend on the k-mesh. In three of eight repeats on a finer k-mesh in non-cubic metals, a single defect's slope under biaxial strain or uniaxial stress moved by 12 to 17%, while its volume held."], "host_crystal": {"space_group": "Fddd", "a_b_c_Å": {"PBEsol": [4.761, 8.179, 8.499], "r²SCAN": [4.779, 8.228, 8.52], "RPBE": [4.836, 8.321, 8.611]}, "volume_per_atom_Å3": {"PBEsol": 13.79, "r²SCAN": 13.96, "RPBE": 14.44}, "bulk_modulus_GPa": {"PBEsol": 151, "r²SCAN": 147, "RPBE": 133}, "elastic_constants_in_PBEsol_GPa": {"C11": 336, "C12": 31, "C13": 87, "C22": 338, "C23": 27, "C33": 428, "C44": 76, "C55": 111, "C66": 124}}, "structure_in_PBEsol": {"point_group_within_0.04_Å": "222", "in_words": "One Pd has 4 Si at 2.56 Å and 4 Si at 2.83 Å, and lies on a site of Ti, which in the perfect crystal has 10 neighbours at a mean 2.66 Å.", "nearest_atoms_Å": ["Pd 0.00 0.00 0.00", "Si -1.21 0.76 -2.13", "Si 1.21 0.76 2.13", "Si -1.21 -0.76 2.13", "Si 1.21 -0.76 -2.13", "Si -2.45 -1.40 -0.03", "Si -2.45 1.40 0.03", "Si 2.45 -1.40 0.03", "Si 2.45 1.40 -0.03"]}, "Bader_charges_and_volumes_in_PBEsol": "Pd -0.70 e and 17.5 Å³; the perfect host's Si -0.54 e and 15.6 Å³; the perfect host's Ti +1.08 e and 10.2 Å³", "elastic_dipole_eV": {"PBEsol": [-3.0, 0.6, -0.2, 0.0, 0.0, 0.0], "r²SCAN": [-3.3, 2.0, -0.5, 0.0, 0.0, 0.0], "RPBE": [-2.4, 1.8, -0.1, 0.0, 0.0, 0.0]}, "relaxation_volume_Å3": {"PBEsol": -0.9, "r²SCAN": -0.5, "RPBE": -0.1}, "slopes_of_the_formation_energy": {"meV_per_%_of_biaxial_strain": {"(0 0 1)": {"PBEsol": 23, "r²SCAN": 12, "RPBE": 6}}, "meV_per_%_of_strain_under_uniaxial_stress": {"[1 0 0]": {"PBEsol": 30, "r²SCAN": 33, "RPBE": 25}}}, "agreement_of_the_methods": "Each of the defect's volumes and slopes has 3 methods. Of the 3 that aren't close to zero, they agree on every sign, and their range is a median 76% of the largest size.", "series_in_PBEsol": {"hydrostatic_pressure": {"volume_change_%": [-1.5, 0.0, 1.5], "pressure_GPa": [2.35, 0.0, -2.19], "defect": {"change_in_formation_energy_meV": [-14, 0, 11], "mean_distance_from_Pd_to_its_8_nearest_Si_Å": [2.681, 2.694, 2.708]}}, "biaxial_strain_on_(0 0 1)": {"strain_%": [-2.0, -1.0, 0.0, 1.0, 2.0], "stress_GPa": [-7.89, -3.73, 0.0, 3.33, 6.28], "volume_change_per_unit_strain": 1.73, "defect": {"change_in_formation_energy_meV": [-98, -36, 0, 10, 0], "mean_distance_from_Pd_to_its_8_nearest_Si_Å": [2.658, 2.675, 2.694, 2.714, 2.734]}}, "uniaxial_stress_along_[1 0 0]": {"strain_%": [-1.0, 0.0, 1.0], "stress_GPa": [-3.27, 0.0, 3.06], "volume_change_per_unit_strain": 0.73, "defect": {"change_in_formation_energy_meV": [-35, 0, 25], "mean_distance_from_Pd_to_its_8_nearest_Si_Å": [2.679, 2.694, 2.71]}}}, "run_times": ["PBEsol relaxation, in the DFT code (96 atoms): 19 s on 32 vCPUs (Intel Xeon).", "PBEsol relaxation and search for lower states of the perfect supercell, in the DFT code (96 atoms): 91 s on 32 vCPUs (AMD EPYC).", "PBEsol relaxation and search for lower states, in the DFT code (96 atoms): 413 s on 32 vCPUs (Intel Xeon).", "PBEsol relaxations and searches for lower states under strain of the perfect supercell, in the DFT code, 3 runs (96 atoms): 197 to 378 s each on 32 vCPUs (AMD EPYC).", "PBEsol relaxations and searches for lower states under strain, in the DFT code, 3 runs (96 atoms): 334 to 1,113 s each on 32 vCPUs (AMD EPYC, Intel Xeon).", "r²SCAN relaxation and search for lower states of the perfect supercell, in the DFT code (96 atoms): 160 s on 32 vCPUs (AMD EPYC).", "r²SCAN relaxation and search for lower states, in the DFT code (96 atoms): 287 s on 32 vCPUs (Intel Xeon).", "RPBE relaxation and search for lower states of the perfect supercell, in the DFT code (96 atoms): 89 s on 32 vCPUs (AMD EPYC).", "RPBE relaxation and search for lower states, in the DFT code (96 atoms): 133 s on 32 vCPUs (AMD EPYC)."]}